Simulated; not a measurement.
{"formula": "Mn2Ni5Pt", "space_group": "Pbam", "property": "magnetocrystalline anisotropy and orbital moments", "method": {"name": "r²SCAN with spin–orbit coupling, in the projected form, by second variation, summed by tetrahedra, without the spins' canting", "program": "dft", "known_error": "On 20 ferromagnetic metals in our tests, given their measured structures and orders, it had the measured easy direction for 16 and the anisotropy constant within a factor of two for 10, but another order can reverse its sign. r²SCAN has no unique form for spins that can tilt. On 60 random magnets with small cells, in the DFT code but with smearing, older PAW data and coarser k-meshes, the spin–orbit part in its multicollinear form, which we trust less, differed from the projected form's by a median of 21%, and had the other sign for 6."}, "notes": ["The anisotropy field is 2K/M, the magnetic hardness is √(K/μ₀M²), and the bound on the energy product is for a coercivity as large as that field.", "With so heavy an element, second variation can be a third off a self-consistent result.", "The anisotropy is for 0 K, and includes the dipolar energy. We haven't tested the orbital moments against measurements.", "An element's sites are numbered as they come in the structure.", "The remaining notes are on the crystal's structure and ground state.", "r²SCAN can give a metal moments that are too large, or that the real one lacks, and can choose the wrong order."], "structure": {"cell": {"a": 5.125, "b": 10.243, "c": 3.622}, "sites": [["Mn", "4g", 0.2406, 0.1293, 0], ["Ni", "2b", 0, 0, 0.5], ["Ni", "4g", 0.2456, 0.8722, 0], ["Ni", "4h", -0.003, 0.2477, 0.5], ["Pt", "2d", 0, 0.5, 0.5]], "relaxed_in": "r²SCAN", "starting_structure": "a calculated one from the Alexandria database"}, "values": {"anisotropy_constant_MJ_per_m3": 0.54, "anisotropy_energy_meV_per_magnetic_atom": 0.045, "easy_axis": "a", "hard_axis": "c", "direction_is_clear_of_the_k_point_error": true, "anisotropy_field_T": 0.99, "magnetic_hardness_parameter": 0.6, "bound_on_the_energy_product_kJ_per_m3": 367, "spin_magnetisation_T": 1.36, "orbital_moments_μB": {"spins along a": {"Mn": 0.014, "Ni1": 0.05, "Ni2": 0.032, "Ni3": 0.034, "Pt": 0.045}, "spins along b": {"Mn": 0.014, "Ni1": 0.031, "Ni2": 0.032, "Ni3": 0.043, "Pt": 0.042}}}, "ground_state": {"method": "r²SCAN", "program": "dft", "energy_above_hull_meV_per_atom": 18, "magnetic_order": "ferromagnetic"}, "notes_on_the_results": {"notes": ["Spin–orbit coupling is added to the collinear state by second variation. In r²SCAN the spin moments within atomic spheres are Mn 3.63, Ni1 0.78, Ni2 0.77, Ni3 0.80, Pt 0.27 μB. The magnetic atoms are taken to be those of Mn, Ni1, Ni2 and Ni3.", "The easiest direction is a. Spins along b cost 0.045 meV per magnetic atom more, and along c, the hardest, 0.059. The barrier between the first two is K = 0.54 MJ/m³, to within about 0.07 from the k-points and how they are summed.", "In meV per magnetic atom, the energy along b less that along a is made of +0.0392 from spin–orbit coupling in second variation with smearing, +0.0062 from removing the smearing and +0.0001 from the dipolar fields between the atoms (without a sample's shape). Half the change in each element's spin–orbit energy is Mn +0.0061, Ni −0.0267, Pt +0.0440. That splits what two elements cause together equally between them, and would add up to the first part if second order were exact. Here the shares add up to +0.0233, which is far from it, so they are at best a rough guide to which element causes the anisotropy.", "Orbital moments are means over a site's atoms, projected on orthogonalised (Löwdin) atomic orbitals, in second variation, and positive where parallel to the atom's spin.", "The dipolar part is summed over the spin density of the run without spin–orbit coupling. It leaves out each atom's field on itself, taking an atom to be all the points that lie nearest to it.", "In its projected form, r²SCAN sees the spin density only along the direction that is being tested, so a tilt of the spins away from that direction has no exchange field. Symmetry lets the spins cant when they lie along some of these directions. The projected form leaves out the energy of that canting, which can exceed the whole anisotropy, and reverse its sign.", "The finest k-mesh has 5,832 points. The directions' energies are summed on it by tetrahedra, which have no smearing but converge more slowly with the k-mesh. The density, the spin and orbital moments and the elements' shares have a Gaussian smearing of 0.1 eV. The PAW data and the cutoff, of 627 eV, are the defaults of the DFT code."]}, "run_times": {"this_property": ["r²SCAN single point (16 atoms, 216 k-points, spin-polarised): 71 s on 8 vCPUs (Intel Xeon).", "NumPy and SciPy, dipolar sum over the spin density: 12 s on 8 vCPUs (Intel Xeon).", "r²SCAN single point with force-theorem magnetic anisotropy, continued from the converged state, 2 runs (16 atoms, 216 k-points, spin-polarised): 9.0 min (1,728-point k-mesh for the non-self-consistent bands) and 22 min (5,832-point k-mesh for the non-self-consistent bands) on 8 vCPUs (Intel Xeon).", "Together these used 4.4 vCPU-hours."]}}